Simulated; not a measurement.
{"formula": "RbKSn2Br6", "space_group": "R3", "property": "band gap", "method": {"name": "HSE06, without phonons or spin–orbit coupling, but for the values that name the coupling", "program": "dft", "known_error": "In our tests on 31 oxides and halides of Zn, Cd, Ga, In, Ge, Sn or Sb, HSE06's gap was nearly always narrower than the measured one, by 0.55 eV on average."}, "notes": ["The change that spin–orbit coupling makes to the gap is from HSE06 made self-consistent with it.", "If this is a halide perovskite, its gap with the coupling is far too narrow: in our tests by 0.5 eV with germanium, and in static cubic cells by 1.1 to 2.1 with tin and 1.5 with lead."], "caution": "The crystal's structure or ground state is in some doubt; see the notes after the results.", "structure": {"cell": {"a": 8.309, "c": 18.324}, "sites": [["Rb", "3a", 0, 0, 0], ["K", "3a", 0, 0, 0.4858], ["Sn", "3a", 0, 0, 0.2558], ["Sn", "3a", 0, 0, 0.7592], ["Br", "9b", 0.0433, 0.4124, 0.5139], ["Br", "9b", 0.0399, 0.6139, 0.0115]], "relaxed_in": "r²SCAN+rVV10", "starting_structure": "a calculated one from the Alexandria database"}, "values": {"band_gap_eV": 2.76, "gap_type": "direct", "valence_top_at": "Γ", "conduction_bottom_at": "Γ", "least_direct_gap_eV": 2.76, "band_gap_with_spin_orbit_eV": 2.49, "gap_type_with_spin_orbit": "indirect, but nearly direct", "least_direct_gap_with_spin_orbit_eV": 2.5}, "ground_state": {"method": "r²SCAN+rVV10", "program": "dft", "energy_above_hull_meV_per_atom": 40, "band_gap_eV": 2.42, "band_gap_with_spin_orbit_eV": 2.15, "magnetic_order": "none"}, "notes_on_the_results": {"notes": ["The remaining notes are on the crystal's structure and ground state.", "The crystal's relaxation moved far from the starting structure."]}, "run_times": {"this_property": ["HSE06 single point with band energies, 2 runs (10 atoms): 37 s (3×3×3 k-mesh, bands at 2 k-points) and 49 s (16 k-points, bands at 3 k-points) on 16 vCPUs (Intel Xeon).", "HSE06+SOC single point with band energies (10 atoms, 16 k-points, bands at 3 k-points): 3.2 min on 16 vCPUs (Intel Xeon).", "Together these used 74 vCPU-minutes."]}}